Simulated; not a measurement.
{"formula": "MgAuAl", "space_group": "P-62m", "property": "Bader charges", "method": {"name": "r²SCAN, with Bader's analysis of the density", "program": "our DFT code", "known_error": "In our tests on over 100 crystals, our DFT code's and VASP's mean charges of an element differed by 0.01 e in the median, and by about 0.3 e at most, in perchlorates, where our DFT code's match a calculation with all the electrons."}, "notes": ["Sites are numbered by element in the order of the structure's list, and are given only where an element's atoms differ by 0.05 e or more.", "A Bader charge is not an oxidation state: in a salt it's usually smaller, and in an alloy it also counts how the atoms share the space.", "Our own script averages the atoms' charges, and gives any maximum of the density on a bond between two like atoms of a non-metal or metalloid to those atoms.", "Electrons between the atoms, as in an electride, count as an atom's unless the density has a maximum there.", "The values leave out spin–orbit coupling."], "caution": "The crystal's structure or ground state is in some doubt; see the notes after the results.", "structure": {"cell": {"a": 6.745, "c": 4.114}, "sites": [["Mg", "3f", 0.4151, 0, 0], ["Au", "1a", 0, 0, 0], ["Au", "2d", "1/3", "2/3", 0.5], ["Al", "3g", 0.7551, 0, 0.5]], "relaxed_in": "r²SCAN", "starting_structure": "a calculated one from the Alexandria database"}, "values": {"mean_charges_e": {"Mg": 1.61, "Au": -3.13, "Al": 1.52}, "charges_of_unlike_sites_e": {"Au1": -3.64, "Au2": -2.88}, "mean_basin_volumes_Å3": {"Mg": 6.3, "Au": 37.9, "Al": 9.8}}, "ground_state": {"method": "r²SCAN", "program": "our DFT code", "energy_above_hull_meV_per_atom": 32, "magnetic_order": "none"}, "notes_on_the_results": {"notes": ["The remaining notes are on the crystal's structure and ground state.", "The crystal lies 32 meV per atom above another structure of this formula, one built by analogy with a form of CaAuAl, in space group Pnma."]}, "run_times": {"this_property": ["Our DFT code, r²SCAN single point with Bader charges (9 atoms, 768 k-points): 40 s on 4 vCPUs (Intel Xeon)."]}}